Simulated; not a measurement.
{"formula": "Ra2YMoO6", "space_group": "Immm", "property": "refractive index and optical absorption", "method": {"name": "r²SCAN+U by independent particles, moved to HSE06's gap, without excitons, local fields, phonons or spin–orbit coupling", "program": "dft", "known_error": "We have no test on magnets, and in our tests on 54 other crystals with direct gaps over 1.2 eV, it missed the refractive index measured below the gap by 3% on average."}, "notes": ["In a magnet one shift for all transitions is crude, and those within an ion's own shell, which colour many such crystals, are missing.", "Spin–orbit coupling, which is left out, may change the gap and this spectrum.", "The onsets share the error of HSE06's gap. In our one test on a magnet of a 4d or 5d metal HSE06's gap was about 2 eV wider than the measured one, and in 44 magnetic insulators of 3d metals it missed by 0.7 eV on average.", "The remaining notes are on the crystal's structure and ground state.", "Nearly all the compounds of Ra from which the hull is built are copies of like elements' compounds, so a missing competing phase is likelier than usual.", "The gap in r²SCAN+U may be too narrow, but a U on Mo or W can also open a gap in a crystal that is really a metal.", "r²SCAN+U can choose the wrong magnetic order, or give one to a crystal that really has none.", "A U can give moments to a compound with one d electron that really has none, as it does the metal SrVO₃, and VO₂, whose ions really pair.", "With a U, an order of the d orbitals can distort a crystal far more than it really does."], "caution": "Some of these results are doubtful; see the notes after them.", "values": {"refractive_index_at_long_wavelengths": 2.27, "electronic_permittivity": 5.13, "refractive_index_at_589_nm": 2.42, "refractive_index_at_589_nm_by_polarisation": {"along a": 2.43, "along b": 2.34, "along c": 2.48}, "birefringence_at_long_wavelengths": 0.048, "birefringence_at_589_nm": 0.696, "abbe_number": null, "onset_of_direct_absorption_at_1_per_μm_eV": 1.59, "onset_above_band_gap_eV": 0.56, "onset_of_direct_absorption_at_10_per_μm_eV": 1.65, "direct_absorption_at_589_nm_per_μm": 0.5, "efficiency_of_an_ideal_solar_cell_0.5_μm_thick_by_direct_absorption_percent": 10.5}, "structure": {"cell": {"a": 5.958, "b": 6.021, "c": 8.546}, "sites": [["Ra", "4i", 0, 0, 0.2508], ["Y", "2b", 0, 0.5, 0.5], ["Mo", "2d", 0.5, 0, 0.5], ["O", "4j", 0.5, 0, 0.2631], ["O", "8n", 0.2306, 0.2648, 0]], "relaxed_in": "r²SCAN+U (U = 2.7 eV on Mo)", "starting_structure": "a guess, made by putting other elements into another crystal's structure, with its cell estimated from like compounds, by learned potentials and a fit to DFT's volumes"}, "ground_state": {"method": "r²SCAN+U", "program": "dft", "energy_above_hull_meV_per_atom": 0, "magnetic_order": "antiferromagnetic"}, "notes_on_the_results": {"notes": ["Every transition is moved up by 0.25 eV, which makes the least direct gap 1.04 eV, as in HSE06. That is also its band gap, to within 0.02 eV.", "The transition across r²SCAN+U's least direct gap is forbidden or nearly so: its Kane energy 2|p|²/m is under 0.01 eV. No transition at that point up to 3.0 eV higher has a mean Kane energy of 1 eV.", "Direct absorption that is under 1 per μm, but can still matter in a thick piece, begins at the least direct gap of 1.04 eV.", "The polarisations' onsets lie close together: their spread, from where one reaches 1 per μm to where all do, is 0.06 eV.", "Up to 8 eV, the mean ε₂, smoothed by 0.1 eV, has peaks of 2.1 at 1.7 eV, 1.1 at 2.2 eV, 4.3 at 4.3 eV and 7.0 at 7.8 eV.", "Light of 589 nm lies above the direct gap, so the index there is the real part of a complex one, which we haven't tested and which can change fast with the wavelength. The mean index rises by 0.1407 from 656 to 486 nm, for an Abbe number of 10.2, which doesn't count, since the crystal absorbs at or near those wavelengths.", "Sunlight (AM1.5G) offers 46.6 mA/cm² above the band gap of 1.03 eV, of which a film 500 nm thick on a mirror, with no reflection at its front, absorbs 16.0. With only the radiative loss of a perfect absorber with that gap, a film's efficiency would be 10.5%.", "The order of its spins splits polarisations that the given structure makes alike, so the spread of the onsets is unsure, and the birefringence may owe something to that order.", "HSE06 can hold up moments and open a false gap in a compound of a 4d or 5d metal that is really a metal, as many ruthenates and molybdates are.", "The remaining notes are on the crystal's structure and ground state.", "The crystal's relaxation began in space group Fm-3m with 10 atoms in the primitive cell, and didn't keep that symmetry."]}, "run_times": {"this_property": ["HSE06 single point with band energies, 2 runs (20 atoms, 24 k-points, bands at 3 k-points, spin-polarised): 82 s to 1.9 min each on 32 vCPUs (Intel Xeon).", "PBEsol+U single point, 2 runs (20 atoms, 15 k-points, spin-polarised): 17 to 22 s each on 4 vCPUs (Intel Xeon).", "PBEsol+U search for the lowest filling of the orbitals (20 atoms, 15 k-points, spin-polarised, light settings): 3.7 min on 4 vCPUs (Intel Xeon).", "r²SCAN+U single point with independent-particle optics, 2 runs (20 atoms, 200 k-points, spin-polarised): 72 s (1 k-point for the optics, 67 empty bands) and 36 min (104 empty bands, k·p interpolation between the k-points) on 16 vCPUs (Intel Xeon).", "Together these used 12 vCPU-hours."]}}